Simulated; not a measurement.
{"formula": "Cu2HgSnSe4", "space_group": "Pmn2_1", "property": "surface energy and work function", "of": {"face": "(1 0 0)", "terminations": ["HgSnSe2, with Cu2Se2 at 2.05 Å beneath it as cut", "Cu2Se2, with HgSnSe2 at 2.05 Å beneath it as cut"]}, "method": {"name": "r²SCAN+rVV10 on a slab", "program": "dft", "known_error": "In our r²SCAN tests, work functions were 0.2 eV too low on average and up to 0.7 (37 faces of 16 crystals), and five elements' mean surface energies within 21% of measurement; compounds' are untested."}, "notes": ["The surface stress is rough: in our test on one face of a metal, it went from 0.8 to 1.9 N/m with the mesh and the thickness.", "The cut breaks 4.2 Cu–Se (2.39 to 2.40 Å), 2.1 Hg–Se (2.69 Å) and 2.1 Sn–Se (2.57 Å) bonds per nm², for the two new faces together.", "The slab's two sides differ, so its energy and stress are their means, and any pair of numbers is in the order of the terminations.", "The slab is bare and stoichiometric. A learned potential (PET-OMat) chose its cut and starting positions, from which r²SCAN+rVV10 relaxed it, with its middle held. A reconstruction may have been missed, and no other thickness was tried.", "The values leave out spin–orbit coupling.", "The remaining notes are on the crystal's structure and ground state.", "r²SCAN+rVV10 puts Cu's and Ag's filled d levels too high, so such a compound's gap is typically 0.6 to 1.1 eV too narrow, and can close."], "caution": "The crystal's structure or ground state is in some doubt; see the notes after the results.", "values": {"mean_surface_energy_J_per_m2": 0.5, "work_function_eV": [5.18, 5.55], "mean_tensile_surface_stress_averaged_over_directions_N_per_m": 0.5, "outer_atoms_move_out_from_slab_middle_A": [{"Hg": -0.48, "Sn": 0.3, "Se": 0.0}, {"Se": {"least": 0.06, "greatest": 0.28}, "Cu": -0.57}]}, "structure": {"cell": {"a": 8.212, "b": 7.027, "c": 6.734}, "sites": [["Cu", "4b", 0.2496, 0.1656, 0], ["Hg", "2a", 0, 0.3434, 0.4963], ["Sn", "2a", 0, 0.6696, 0.0016], ["Se", "2a", 0, 0.3152, 0.1011], ["Se", "2a", 0, 0.7033, 0.6192], ["Se", "4b", 0.2453, 0.8516, 0.1437]], "relaxed_in": "r²SCAN+rVV10", "starting_structure": "a calculated one from the Open Quantum Materials Database", "slab": {"atoms": 32, "thickness_A": 16.4, "surface_cell": {"a": 6.73, "b": 7.03, "gamma": 90.0}}}, "ground_state": {"method": "r²SCAN+rVV10", "program": "dft", "energy_above_hull_meV_per_atom": 12, "magnetic_order": "none"}, "notes_on_the_results": {"notes": ["Another cut of this face gives 0.58 J/m².", "The remaining notes are on the crystal's structure and ground state.", "Another structure of this formula, a measured one (COD 1531986) in space group I-42m, lies 6 meV per atom below the crystal."]}, "run_times": {"this_property": ["The learned potential PET-OMat, first guess at the structure, which DFT may not use (16 atoms): 10 s on 4 vCPUs (AMD EPYC).", "The learned potential PET-OMat, screening and relaxations of candidate slabs, 3 runs (at most 112 atoms): from 42 s (1 face) to 6.1 min (14 faces) on 16 vCPUs (AMD EPYC), summing to 7.8 min.", "r²SCAN+rVV10 relaxation in a fixed cell, 4 runs (32 atoms, cell with vacuum): from 65 s (30 k-points, 5 steps) to 5.7 min (36 k-points, 7 steps) on 16 vCPUs, summing to 12 min.", "r²SCAN+rVV10 single point, 7 runs: from 39 s (16 atoms, 630 k-points) to 2.6 min (32 atoms, 45 k-points, cell with vacuum) on 16 vCPUs, summing to 8.8 min.", "r²SCAN+rVV10 single point with band energies, 3 runs (32 atoms, cell with vacuum): from 70 s (63 k-points, bands at 16 k-points) to 1.7 min (45 k-points, bands at 14 k-points) on 16 vCPUs, summing to 4.4 min.", "Together these used 8.8 vCPU-hours.", "These runs were for 4 cuts of its faces together."]}}